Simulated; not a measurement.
{"formula": "La3Ru4Sn13", "space_group": "Pm-3n", "property": "phonon spectrum", "method": {"name": "harmonic phonons by finite displacements in r²SCAN", "program": "Our DFT code for the forces and phonopy 4.13 for the interpolation, with our own scripts for the force constants and sums", "known_error": "In our tests of r²SCAN, 11 of 136 crystals with a measured structure had an imaginary mode, and in 7 crystals whose lowest mode was at 20i to 73i cm⁻¹, VASP's lay within 9 cm⁻¹ of it."}, "notes": ["The force constants are from frozen waves at 4 distinct wavevectors, on a superlattice that is at least 19 Å across.", "The electrons are smeared by 0.15 eV, which weakens any anomaly that comes from the Fermi surface.", "The zone's boundary is listed only where a wave doubles the cell.", "In a metal an imaginary mode can depend on the functional: in our test on a compound without moments, one of about 70i cm⁻¹ in r²SCAN was a real 75 in PBEsol.", "The k-points can move a metal's low modes far: in our tests a denser mesh raised one by half in one metal, and made a large imaginary one real in another.", "The dispersion's lines are in the reciprocal axes of the conventional cell, and run from Γ up to the wave that doubles the primitive cell. A point with * is interpolated, which is least sure for the lowest branches, and can make a real mode imaginary. Only the lowest and the highest modes are listed, and … stands for the rest.", "A negative frequency is an imaginary one.", "The values leave out spin–orbit coupling."], "caution": "Some of these results are doubtful; see the notes after them.", "structure": {"cell": {"a": 9.832}, "sites": [["La", "6c", 0.25, 0, 0.5], ["Ru", "8e", 0.25, 0.25, 0.25], ["Sn", "2a", 0, 0, 0], ["Sn", "24k", 0, 0.1546, 0.2987]], "relaxed_in": "r²SCAN", "starting_structure": "a calculated one from the Materials Project"}, "values": {"has_imaginary_modes": true, "most_imaginary_frequency_cm-1": -29, "most_imaginary_at": "M", "highest_frequency_cm-1": 227, "optical_frequencies_at_gamma_cm-1": [30, 30, 30, 41, 41, 42, 42, 42, 54, 54, 57, 57, 57, 58, 58, 58, 59, 59, 59, 63, 63, 63, 65, 65, 65, 66, 66, 66, 66, 72, 72, 72, 76, 76, 76, 76, 76, 80, 84, 84, 84, 91, 91, 93, 94, 94, 94, 94, 94, 94, 96, 96, 96, 100, 108, 108, 108, 112, 112, 112, 118, 118, 118, 121, 121, 121, 121, 121, 121, 130, 130, 131, 135, 135, 135, 138, 138, 138, 140, 140, 140, 141, 141, 145, 145, 145, 148, 149, 149, 176, 176, 176, 182, 182, 182, 190, 190, 190, 191, 191, 191, 192, 192, 192, 206, 206, 206, 211, 211, 212, 212, 212, 216, 217, 217, 217, 219], "frequencies_at_zone_boundary_cm-1": {"M": [-29, 22, 28, 38, 40, 43, 44, 44, 46, 46, 46, 47, 47, 48, 51, 52, 53, 53, 56, 56, 63, 63, 64, 66, 68, 68, 70, 70, 74, 76, 76, 76, 78, 78, 82, 83, 83, 83, 83, 83, 86, 86, 86, 87, 87, 90, 90, 90, 92, 92, 93, 96, 96, 96, 97, 97, 98, 100, 102, 102, 103, 108, 108, 110, 110, 110, 110, 114, 114, 116, 116, 116, 120, 120, 125, 131, 131, 131, 135, 135, 137, 137, 143, 144, 144, 148, 151, 152, 152, 155, 156, 158, 158, 166, 174, 174, 174, 184, 185, 185, 185, 188, 196, 196, 199, 204, 204, 205, 208, 208, 209, 209, 210, 214, 214, 214, 216, 219, 223, 223], "X": [8, 8, 34, 34, 34, 34, 36, 36, 48, 48, 50, 50, 52, 52, 54, 54, 56, 56, 60, 60, 60, 60, 61, 61, 66, 66, 68, 68, 70, 70, 74, 74, 74, 74, 77, 77, 80, 80, 82, 82, 83, 83, 83, 83, 87, 87, 93, 93, 94, 94, 95, 95, 96, 96, 99, 99, 102, 102, 104, 104, 108, 108, 111, 111, 112, 112, 114, 114, 119, 119, 122, 122, 123, 123, 130, 130, 130, 130, 137, 137, 138, 138, 143, 143, 144, 144, 150, 150, 154, 154, 157, 157, 161, 161, 177, 177, 179, 179, 188, 188, 190, 190, 196, 196, 200, 200, 201, 201, 209, 209, 211, 211, 212, 212, 216, 216, 217, 217, 217, 217], "R": [33, 33, 33, 33, 33, 33, 44, 44, 44, 44, 44, 44, 53, 53, 53, 53, 59, 59, 59, 59, 59, 59, 69, 69, 69, 69, 69, 69, 76, 76, 76, 76, 76, 76, 83, 83, 83, 83, 83, 83, 87, 87, 87, 87, 89, 89, 90, 90, 90, 90, 90, 90, 100, 100, 100, 100, 100, 100, 101, 101, 107, 107, 107, 107, 107, 107, 118, 118, 119, 119, 119, 119, 120, 120, 120, 120, 120, 120, 135, 135, 135, 135, 135, 135, 151, 151, 151, 151, 158, 158, 158, 158, 158, 158, 163, 163, 184, 184, 184, 184, 184, 184, 202, 202, 202, 202, 206, 206, 206, 206, 206, 206, 215, 215, 215, 215, 215, 215, 227, 227]}, "dispersion_cm-1": {"(ζ, 0, 0)": {"ζ = 0": [0, 0, 0, 30, 30, 30, 41, 41, 42, 42, 42, 54, 54, 57, 57, 57, 58, 58, 58, 59, 59, 59, 63, 63, 63, 65, 65, 65, 66, 66, 66, 66, 72, 72, 72, 76, 76, 76, 76, 76, "…", 211, 211, 212, 212, 212, 216, 217, 217, 217, 219], "ζ = 1/4*": [18, 18, 19, 28, 32, 32, 36, 43, 43, 45, 47, 51, 51, 51, 53, 58, 58, 58, 59, 60, "…", 214, 217, 217, 217, 217, 219], "ζ = 1/2": [8, 8, 33, 33, 34, 34, 36, 36, 48, 48, 50, 50, 51, 51, 54, 54, 56, 56, 60, 60, 60, 60, 61, 61, 66, 66, 68, 68, 70, 70, "…", 211, 211, 212, 212, 216, 216, 217, 217, 217, 217]}, "(ζ, ζ, 0)": {"ζ = 0": [0, 0, 0, 30, 30, 30, 41, 41, 42, 42, 42, 54, 54, 57, 57, 57, 58, 58, 58, 59, 59, 59, 63, 63, 63, 65, 65, 65, 66, 66, 66, 66, 72, 72, 72, 76, 76, 76, 76, 76, "…", 211, 211, 212, 212, 212, 216, 217, 217, 217, 219], "ζ = 1/4*": [7, 23, 25, 29, 32, 34, 37, 44, 45, 48, 48, 50, 50, 51, 52, "…", 216, 217, 217, 218, 222], "ζ = 1/2": [-29, 22, 28, 38, 40, 43, 44, 44, 46, 46, 46, 47, 47, 48, 51, 52, 53, 53, 56, 56, 63, "…", 214, 214, 214, 216, 219, 223, 223]}, "(ζ, ζ, ζ)": {"ζ = 0": [0, 0, 0, 30, 30, 30, 41, 41, 42, 42, 42, 54, 54, 57, 57, 57, 58, 58, 58, 59, 59, 59, 63, 63, 63, 65, 65, 65, 66, 66, 66, 66, 72, 72, 72, 76, 76, 76, 76, 76, "…", 211, 211, 212, 212, 212, 216, 217, 217, 217, 219], "ζ = 1/4*": [16, 16, 32, 34, 34, 35, 38, 38, 48, 48, 49, 50, 50, 50, 53, 53, 57, 58, 58, 60, 63, 63, 63, "…", 212, 217, 217, 217, 220, 223], "ζ = 1/2": [33, 33, 33, 33, 33, 33, 44, 44, 44, 44, 44, 44, 53, 53, 53, 53, 59, 59, 59, 59, 59, 59, 69, 69, 69, 69, 69, 69, 76, 76, 76, 76, 76, 76, 83, 83, 83, 83, 83, 83, 87, 87, 87, 87, 89, 89, 90, 90, 90, 90, 90, 90, 100, 100, 100, 100, 100, 100, 101, 101, 107, 107, 107, 107, 107, 107, 118, 118, 119, 119, 119, 119, "…", 184, 184, 184, 184, 184, 184, 202, 202, 202, 202, 206, 206, 206, 206, 206, 206, 215, 215, 215, 215, 215, 215, 227, 227]}}, "density_of_states": {"bin_width_cm-1": 20, "percent_of_modes": [1, 4, 11, 14, 15, 13, 9, 9, 4, 7, 11, 1], "percent_imaginary": 0.4}, "mean_frequency_cm-1": null, "zero_point_energy_meV_per_atom": null, "vibrational_entropy_J_per_K_mol_atoms": null, "isochoric_heat_capacity_J_per_K_mol_atoms": null}, "ground_state": {"method": "r²SCAN", "program": "our DFT code", "energy_above_hull_meV_per_atom": 0, "magnetic_order": "none"}, "notes_on_the_results": {"notes": ["The imaginary modes weren't calculated again with more k-points, although too few can make one where the bands are steep.", "There are imaginary modes at 1 of the 4 wavevectors that were calculated. The lowest calculated mode is 29i cm⁻¹ at M. It has 99% of its kinetic energy on Sn. Sn moves furthest. So the crystal, as calculated, would distort at 0 K, unless zero-point motion prevents it. Heat can make such a structure stable, which harmonic phonons can't show.", "The sums over the modes don't count as values, since they need every mode to be real. With every imaginary mode, which is 0.4% of all, taken as a real one of the same size, the sums over the zone give a mean frequency of 116 cm⁻¹, a zero-point energy of 21.5 meV per atom, and at 298 K an entropy of 43.2 and a heat capacity of 24.2 J/(K·mol of atoms)."]}, "run_times": {"this_property": ["Our DFT code, r²SCAN single point, 31 runs: from 44 s (40 atoms, 128 k-points) to 25 min (80 atoms, 64 k-points) on 16 vCPUs, summing to 5.1 h.", "phonopy, phonon spectrum and thermal properties from given force constants (40 atoms): 2 s on 4 vCPUs (AMD EPYC).", "phonopy, phonon density of states from given force constants (40 atoms): 2 s on 4 vCPUs (AMD EPYC).", "phonopy, phonon dispersion from given force constants (40 atoms): 2 s on 4 vCPUs (AMD EPYC).", "Together these used 81 vCPU-hours."]}}